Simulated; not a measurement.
{"material": "amorphous Si₉₀N₁₀ at 2.432 g/cm³", "nominal_atomic_percent": {"N": 10.0, "Si": 90.0}, "how_its_cells_were_made": "Learned potentials (NEPs) cooled 6 melts of about 100 atoms (starting temperature 2500 to 2800 K) at 4.7 to 20 K/ps, at the stated density. Of several coolings of each, the amorphous one of lowest energy was annealed by the learned potential PET-MAD. The amorphous ones were 4 from NEP89 and 2 from the NEP fitted to PBEsol. VASP, in r²SCAN+rVV10 without spin, then relaxed each glass's atoms at 0 K. Springs hindered gas molecules from forming while it was hot. The density is an input. So fast a quench leaves far more dangling bonds than a real film has, and the composition may really crystallise or unmix.", "cell": "Number 2 of 6. One cell's values scatter about the glass's.", "atoms_in_the_cell": {"N": 10, "Si": 90}, "structure": {"method": "A learned potential's quench, last relaxed in r²SCAN+rVV10 by our DFT code.", "cubic_cell_side_angstrom": 12.213, "positions_angstrom": {"N": [[7.19, 2.42, 10.17], [9.55, 1.15, 3.1], [10.73, 10.63, 11.63], [5.88, 0.68, 11.82], [7.85, 10.81, 11.85], [9.31, 0.81, 10.95], [8.76, 1.38, 8.09], [7.17, 11.89, 9.51], [5.15, 10.37, 10.87], [1.78, 11.98, 0.1]], "Si": [[1.94, 4.25, 9.08], [8.66, 5.21, 0.81], [3.71, 10.81, 9.93], [7.4, 3.27, 1.3], [9.96, 3.93, 4.7], [0.87, 0.62, 1.31], [7.44, 4.63, 7.59], [11.75, 7.35, 10.94], [10.8, 5.96, 3.7], [3.83, 4.75, 5.27], [2.53, 1.01, 3.03], [2.35, 2.95, 5.65], [10.37, 10.25, 8.53], [3.22, 9.72, 7.73], [7.91, 1.79, 3.11], [1.73, 10.58, 11.23], [10.62, 11.2, 6.41], [2.33, 9.64, 5.31], [10.99, 9.08, 0.24], [7.35, 1.53, 6.97], [0.63, 4.73, 2.92], [5.07, 11.79, 4.65], [11.79, 10.98, 10.24], [10.99, 3.28, 6.66], [10.44, 7.99, 9.12], [0.07, 10.45, 4.94], [1.77, 6.4, 10.24], [6.47, 11.49, 11.02], [5.3, 6.84, 10.6], [7.35, 5.81, 11.15], [5.28, 8.08, 5.2], [8.7, 10.18, 5.32], [5.03, 0.49, 1.12], [0.28, 9.13, 1.95], [4.38, 3.65, 11.03], [9.36, 11.66, 12.04], [0.53, 4.34, 0.63], [1.85, 2.1, 10.09], [10.79, 2.36, 3.11], [6.51, 12.13, 2.85], [6.28, 2.37, 11.63], [3.58, 5.79, 11.69], [10.46, 1.16, 7.55], [9.79, 4.86, 7.88], [0.84, 2.46, 3.88], [2.08, 11.92, 7.51], [5.06, 1.95, 7.73], [10.83, 5.39, 11.87], [3.6, 0.93, 6.09], [4.43, 8.5, 1.67], [4.09, 6.6, 6.71], [1.64, 7.5, 4.78], [7.29, 8.43, 8.22], [4.31, 4.03, 8.72], [8.98, 8.64, 1.6], [9.79, 11.88, 2.21], [7.81, 4.0, 9.78], [11.58, 2.36, 0.86], [5.52, 9.47, 7.07], [6.9, 11.37, 6.32], [8.75, 6.61, 2.67], [7.74, 9.06, 11.94], [5.63, 5.99, 8.34], [2.35, 7.49, 8.13], [8.15, 1.08, 9.68], [4.13, 6.16, 1.74], [2.42, 3.04, 12.14], [5.48, 4.26, 2.27], [8.22, 10.39, 3.01], [8.57, 7.93, 6.21], [10.65, 1.96, 10.94], [5.46, 8.86, 11.74], [6.08, 4.6, 4.55], [2.63, 5.81, 3.52], [7.72, 3.03, 5.11], [11.78, 8.19, 4.0], [7.2, 6.75, 4.58], [10.13, 4.1, 10.09], [2.38, 9.27, 0.97], [0.9, 4.2, 7.01], [3.01, 11.51, 1.32], [11.99, 11.26, 2.73], [3.57, 0.77, 9.14], [12.08, 0.95, 9.41], [0.69, 6.58, 6.69], [7.94, 10.7, 8.46], [3.89, 2.47, 1.78], [8.37, 7.67, 10.14], [10.58, 6.9, 7.09], [4.22, 9.68, 3.88]]}}, "density": {"method": "It's an input.", "g_per_cm3": 2.43}, "pressure": {"method": "The static pressure at that density, in r²SCAN+rVV10 by our DFT code.", "known_error": "It was within 1.5 GPa of VASP's in 19 films. It depends on the quench, and isn't a prediction of a deposited film's stress.", "gpa": -0.5}, "thermal_conductivity": {"method": "Calculated by the harmonic theory of Allen and Feldman, in r²SCAN+rVV10 without spin, by our plane-wave PAW DFT code. That relaxed the cell's atoms again at its volume, to 0.003 eV/Å, and found its force constants by perturbation theory, at 500 eV and the k-point (¼, ¼, ¼). They were interpolated to 4×4×4 wavevectors. The long-ranged forces of the Born charges are left out in this cell, where the filled and empty levels at that k-point, which may be a defect's, lie within 0.5 eV, and the levels there are smeared by 0.05 eV. A mode's diffusivity sums its couplings to the others by the heat flux, and we gave that sum's delta function a Gaussian's standard deviation of 1.1 meV, which is four spacings of the lower half of the modes. The modes have Bose–Einstein statistics, and the structure is frozen at every temperature. Anharmonicity, the long free paths of sound waves, any electrons' heat and a film's interfaces are left out.", "known_error": "It failed its check, and can read far too low. For 17 films of silicon nitride, silicon and carbon at room temperature, it gave a median 0.7 of the measured value, and 0.4 to 1.0 for eight in ten. It told them apart no better than one constant does. Hydrogenated silicon came out at a third of the measured value, and a bulk diamond-like carbon at under a tenth. Three carbon films read 0.8 to 1.5 at room temperature, and 0.4 to 0.9 at 100 K.", "cautions": ["Some of these results are doubtful; see the notes after them."], "at_300_k_w_per_m_k": 0.702, "along_x_y_and_z_at_300_k_w_per_m_k": [0.779, 0.681, 0.647], "by_temperature_w_per_m_k": {"100 K": 0.418, "150 K": 0.552, "200 K": 0.628, "250 K": 0.674, "300 K": 0.702, "400 K": 0.734, "500 K": 0.749, "600 K": 0.758}, "notes_on_the_results": {"cautions": ["In this cell, halving or doubling the Gaussian changes the value at 100 K by 15%."]}}, "run_times": ["r²SCAN+rVV10 relaxation, perturbation theory and Allen–Feldman sums in our DFT code (100 atoms): 708 s on 16 vCPUs (AMD EPYC)."]}